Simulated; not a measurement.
{"formula": "AuAs2", "space_group": "Pnnm", "property": "relaxed structure and formation energy", "method": {"name": "r²SCAN", "program": "our DFT code", "known_error": "On compounds other than oxides and halides in our tests, it missed measured formation enthalpies by 0.06 eV per atom and volumes by 1.6% on average. Its competing phases and elements may have used any of our builds. Put on one zero, their energies agreed within 0.13 meV per atom in nine of ten, but about one magnetic run in fifty ended in another state."}, "notes": ["A learned potential took the relaxation's first steps, and DFT finished it. No distortion of lower symmetry was looked for, except any that an order of spins or orbitals brings, so the crystal may be unstable against one.", "The values with spin–orbit coupling rest on a further run, with no atom moved. All the others leave it out. In our tests on six compounds, our DFT code and VASP differed by 0.01 eV per atom on average in the coupling's effect on the formation energy.", "The hull is built from a list of measured and predicted phases of these elements, in the same method. Most of those were relaxed by a learned potential and then loosely by DFT, which in a few left the potential's cell as it was.", "In our tests the cohesive energies of 22 transition metals missed by 0.4 eV per atom on average, and a compound carries its elements' errors in proportion.", "The states at the Fermi level are averaged over about 0.1 eV.", "The formation energy is relative to fcc Au and black As (not its usual form)."], "caution": "Some of these results are doubtful; see the notes after them.", "values": {"formation_energy_eV_per_atom": 0.019, "energy_above_hull_meV_per_atom": 59, "cohesive_energy_eV_per_atom": 3.03, "band_gap_eV": 0.0, "states_at_fermi_level_per_eV_per_atom": 0.42, "unenhanced_sommerfeld_coefficient_mJ_per_K2_per_mol_of_atoms": 0.98, "density_g_per_cm3": 9.12, "volume_Å3_per_atom": 21.04, "magnetic_order": "none", "formation_energy_with_spin_orbit_eV_per_atom": 0.0, "band_gap_with_spin_orbit_eV": 0.0, "states_at_fermi_level_with_spin_orbit_per_eV_per_atom": 0.43, "dimensions_of_bonding": 3, "is_polar": false, "nearest_neighbours_Å": {"As–As": 2.45, "Au–As": 2.59}, "neighbours": {"Au": "6 As (2 at 2.59 and 4 at 2.63 Å) [AuAs₆ octahedron, angles 78 to 102°]", "As": "1 As at 2.45 Å and 3 Au (1 at 2.59 and 2 at 2.63 Å)"}, "lowest_mixture_of_other_formulas": [{"formula": "Au2As3", "space_group": "C2/m", "share_of_atoms": 0.833, "formation_energy_eV_per_atom": -0.048, "structure_is_by_analogy": true}, {"formula": "As", "share_of_atoms": 0.167}], "energy_above_that_mixture_meV_per_atom": 59}, "structure": {"cell": {"a": 4.947, "b": 6.258, "c": 4.078}, "sites": [["Au", "2a", 0, 0, 0], ["As", "4g", 0.1989, 0.3836, 0]], "relaxed_in": "r²SCAN", "before_relaxation": {"source": "a calculated one from the Alexandria database", "space_group": "Pnnm", "cell": {"a": 4.929, "b": 6.357, "c": 4.161}, "sites": [["Au", "2a", 0, 0, 0], ["As", "4g", 0.2019, 0.3829, 0]]}}, "notes_on_the_results": {"notes": ["Through its 6 As, Au shares edges with 2 Au, and corners with 8 Au (Au–As–Au 118°).", "Another structure of this formula, one built by analogy with a form of AuGeAs, in space group C2/c, lies 54 meV per atom below the crystal. That structure has a formation energy of −0.035 eV per atom and 21.8 Å³ per atom, and is listed with 6 atoms in its primitive cell. On its own mesh of k-points, that structure's gap is zero in r²SCAN.", "No lower state came from starting with parallel spins."]}, "run_times": {"relaxation_and_ground_state": ["The learned potential PET-MAD, first guess at the structure, which DFT may not use (6 atoms): 13 s on 4 vCPUs (AMD EPYC).", "Our DFT code, r²SCAN single point, 5 runs (6 atoms): from 9 s (240 k-points, light settings) to 21 s (720 k-points) on 4 vCPUs (Intel Xeon), summing to 77 s.", "Our DFT code, r²SCAN relaxation (6 atoms, 320 k-points, 6 steps): 29 s on 4 vCPUs (Intel Xeon).", "Our DFT code, r²SCAN relaxation (6 atoms, 720 k-points, 5 steps): 8 s on 16 vCPUs (AMD EPYC).", "Our DFT code, r²SCAN single point with band energies (6 atoms, 360 k-points, bands at 280 k-points): 8 s on 16 vCPUs (Intel Xeon).", "Our DFT code, r²SCAN single point with density of states (6 atoms, 180 k-points, 1,440-point k-mesh for the density of states): 13 s on 4 vCPUs (Intel Xeon).", "Our DFT code, r²SCAN+SOC single point with density of states (6 atoms, 180 k-points, 1,440-point k-mesh for the density of states): 34 s on 16 vCPUs (Intel Xeon).", "Together these used 22 vCPU-minutes."]}}